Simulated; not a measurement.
{"step": "N2* → 2 N*", "face": "Mo₅Si₃(110)", "about": "Part of a network of reactions for the thermal atomic layer deposition of Mo5Si3 on itself. The slab was cut from the crystal at rev-vdW-DF2's lattice (a = 9.661, c = 4.905 Å), and is 6.8 Å thick, with its lowest 39% of atoms held and Si outermost. In rev-vdW-DF2 it had the lowest surface energy of 18 endings of 3 low-index faces that aren't polar, each in its smallest cell, at chemical potentials midway between those of the film's equilibria with its two neighbouring solids. In rev-vdW-DF2's tests of this slab with Cl, CO and an adatom, a finer k-mesh than the energies' moved an energy of adsorption by up to 0.01 eV (0.7%), a wider cell (where the site was the same) by 0.010 eV (0.5%), and more held layers by 0.11 eV (5.8%), where the percentages are of those energies' mean size.", "method": "Plane-wave PAW DFT in our DFT code. rev-vdW-DF2 made the structures and vibrations, from starts that learned potentials proposed, and r²SCAN+rVV10, optB88-vdW and RPBE are single points on those structures. optB88-vdW is close kin to rev-vdW-DF2, so their agreement shows little, and RPBE has no dispersion, so it binds large fragments too weakly. A star marks what is adsorbed. Each fragment is alone in its cell on a clean face, where a film that grows is crowded and rough. Energies are electronic, with no zero-point energy unless they say so. The slab is Mo30Si24, with its lowest 21 atoms held, in a cell of 1.01 nm² by 22.5 Å, with a dipole correction. Its k-mesh is 2×2 shifted for structures and 3×3 for energies, which are extrapolated from a Gaussian smearing of 0.2 eV. Each energy had a search for lower electronic states. rev-vdW-DF2's also tested for a magnet, and the other methods have spin only where it found one. Wavenumbers are with the slab held still, so by the reduced mass the stretch of a bond to one of its atoms is too low, by up to about half where that atom is much the lighter. Reactants and products are each at their lowest found, and apart, from runs that aren't among those timed here. Free molecules and solids were relaxed in rev-vdW-DF2 too, in cells and meshes of their own, and each method has one cutoff for them and the slab. Atoms count as bonded within 1.22 times the sum of their covalent radii plus 0.1 Å, and hollows of different stacking aren't told apart.", "search": "The learned potential PET-MAD began 18 scans and 40 guesses with the bonds half made, and refined the lowest, which it also tried at 24 other places. Another learned potential climbed from 32 copies of the lowest tops. DFT tried 3 of the lowest paths, and a lower one may exist. Moves between sites and conformers are taken to be faster than the step. One calculator jumped between all these structures, which is the likely cause of any warning on its trajectory's energy.", "known_errors": ["Against 15 barriers of small molecules on Ru, Rh, Ir and NiAl, derived from measurements (three are those of functionals that match molecular beams, one of them RPBE), the mean absolute error was 0.41 eV (46% of the mean size) in rev-vdW-DF2, 0.50 (55%) in r²SCAN+rVV10, 0.35 (39%) in optB88-vdW and 0.16 (18%) in RPBE. On average rev-vdW-DF2 put the 7 from the gas 0.56 eV (77%) too low, the 5 splittings on the surface 0.29 eV (31%) too low and the 3 recombinations 0.28 eV (22%) too high. In rev-vdW-DF2, 29 differences between them of over 0.2 eV (0.87 on average) were 58% off, and 86% had the right sign. So rev-vdW-DF2 missed our pass mark (0.2 eV and 25%, with differences under 50% off and 85% right in sign). RPBE met it. Trends between faces are barely tested. No measured case had a halogen, a precursor or a large ligand, or was on Mo or a silicide.", "A random 162 steps were searched again on PET-MAD alone, about three times as hard and from another seed. In rev-vdW-DF2 its top was over 0.1 eV lower (about 14% of a typical barrier) in 24, and that much higher in 11. Only 10 of the lower ones were converged saddles that lead to the products, and those were at most 0.5 eV lower.", "As a test of the program alone, VASP made r²SCAN+rVV10 single points on the same structures for 1099 steps of smaller fragments without spin. Its barriers differed from our DFT code's by a mean 0.004 eV (0.6% of their mean size), and by at most 0.03."], "outcome": "The top is a saddle that was converged on DFT's forces, with a negative curvature along its mode. DFT relaxations from its two sides gave the structures before and after it. Those could stop at 0.05 eV/Å, so either may be a shelf and no true minimum.", "top_above_the_reactants_eV": {"rev-vdW-DF2": 1.27, "r²SCAN+rVV10": 1.35, "optB88-vdW": 1.36, "RPBE": 1.66, "range": "0.39 eV, 28% of their mean size (0.09 eV without RPBE)"}, "top_above_the_free_molecule_eV": {"rev-vdW-DF2": 0.78, "r²SCAN+rVV10": 0.84, "optB88-vdW": 0.87, "RPBE": 1.62, "range": "0.84 eV, 82% of their mean size (0.09 eV without RPBE)", "signs": "agree"}, "reaction_energy_eV": {"rev-vdW-DF2": -1.48, "r²SCAN+rVV10": -1.63, "optB88-vdW": -1.47, "RPBE": -1.05, "range": "0.58 eV, 41% of their mean size (0.16 eV without RPBE)", "signs": "agree"}, "rates": {"about": "By transition-state theory, at kT/h over the highest in free energy of the top and the two sides, with no tunnelling, diffusion or count of equivalent paths. Where two fragments meet, a constant is per site, and is to be multiplied by both coverages. The adsorbate's atoms vibrate harmonically on a rigid slab, with imaginary modes and those under 50 cm⁻¹ raised to that, which understates the entropy of what is loosely bound.", "°C": [200, 300, 400], "forward": {"rev-vdW-DF2_zero_point_change_to_the_top_eV": -0.09, "rev-vdW-DF2_prefactor_over_the_top_at_300_°C_per_s": "9.9e+11", "log10_rate_constant_per_s": {"rev-vdW-DF2": [-0.6, 1.6, 3.2], "r²SCAN+rVV10": [-1.5, 0.9, 2.6], "optB88-vdW": [-1.6, 0.8, 2.5], "RPBE": [-4.8, -1.9, 0.2], "range": [4.2, 3.5, 3.0], "range_without_RPBE": [1.0, 0.8, 0.7]}}, "backward": {"rev-vdW-DF2_zero_point_change_to_the_top_eV": -0.07, "rev-vdW-DF2_prefactor_over_the_top_at_300_°C_per_s": "2.2e+13", "log10_rate_constant_per_s": {"rev-vdW-DF2": [-15.2, -10.2, -6.6], "r²SCAN+rVV10": [-17.7, -12.2, -8.3], "optB88-vdW": [-16.1, -10.9, -7.3], "RPBE": [-14.9, -9.9, -6.4], "range": [2.8, 2.3, 1.9], "range_without_RPBE": [2.5, 2.0, 1.7]}}, "from_the_gas": {"about": "Of an ideal gas that is trapped at every collision, and then either leaves or takes this step, on 15 sites a nm².", "collisions_per_site_and_s_at_10_Pa": [15000.0, 14000.0, 13000.0], "log10_chance_per_collision": {"rev-vdW-DF2": [-11.5, -10.0, -9.0], "r²SCAN+rVV10": [-12.2, -10.6, -9.4], "optB88-vdW": [-12.4, -10.8, -9.6], "RPBE": [-20.4, -17.4, -15.2], "range": [8.9, 7.4, 6.2], "range_without_RPBE": [0.9, 0.8, 0.6]}}}, "in_rev-vdW-DF2": {"apart": {"N2*": "N to 1 Mo", "N*": "N to 2 Mo and 1 Si"}, "along_the_path": {"before": {"eV_against_the_top_on_the_structures_mesh": -0.6, "parting_N1–N2_Å": 1.33, "bonded": "N to 2 Mo and 1 Si; N to 2 Mo"}, "top": {"eV_against_the_top_on_the_structures_mesh": 0.0, "parting_N1–N2_Å": 1.69, "bonded": "N to 2 Mo and 1 Si (×2)"}, "after": {"eV_against_the_top_on_the_structures_mesh": -1.61, "parting_N1–N2_Å": 2.4, "bonded": "N to 2 Mo and 1 Si (×2)"}}, "at_the_top": {"bonds_to_the_slab_Å": {"N1–Si(s)": [1.89], "N1–Mo(s)": [2.1, 2.1], "N2–Mo(s)": [2.04, 2.04], "N2–Si(s)": [2.24]}, "own_bonds_Å": {"N1–N2": 1.69}, "bader_charge_e": -1.96, "bader_charges_e": {"N1": -1.13, "N2": -0.83}, "work_function_eV": {"clean": 4.92, "with_it": 5.13}, "d_band_centre_of_the_bonded_atoms_when_clean_eV": -0.32, "largest_move_of_a_slab_atom_Å": 0.14, "wavenumbers_cm-1": "531i 239 277 405 457 538", "structure_Å": "N1 0.00 0.00 0.27; N2 1.24 -1.15 0.35; Si(s) -1.11 1.03 -0.87; Mo(s) 1.69 0.39 -0.90; Mo(s) -0.27 -1.72 -0.90; Si(s) 2.59 -2.40 -0.92"}}, "notes": ["No barrier was sought between the gas and its adsorbed state."], "run_times": ["a search for a fragment's poses with the learned potential PET-MAD (56 atoms): 97 s on 16 vCPUs (AMD EPYC).", "a search for a step's saddles with the learned potential PET-MAD (56 atoms): 536 s on 16 vCPUs (Intel Xeon).", "rev-vdW-DF2 search for a saddle and its ends in our DFT code, with the learned potential PET-MAD choosing the steps, 2 runs (56 atoms): 352 to 861 s each on 16 vCPUs (Intel Xeon).", "rev-vdW-DF2 relaxation of a slab in our DFT code (54 atoms): 20 s on 16 vCPUs (AMD EPYC).", "rev-vdW-DF2 single point on a slab in our DFT code, with a search for lower electronic states, 3 runs (54 to 56 atoms): 14 to 332 s each on 16 vCPUs (AMD EPYC, Intel Xeon).", "r²SCAN+rVV10 single point on a slab in our DFT code, with a search for lower electronic states, 2 runs (54 to 56 atoms): 105 to 138 s each on 16 vCPUs (Intel Xeon).", "optB88-vdW single point on a slab in our DFT code, with a search for lower electronic states, 2 runs (54 to 56 atoms): 19 to 35 s each on 16 vCPUs (AMD EPYC).", "RPBE single point on a slab in our DFT code, with a search for lower electronic states, 2 runs (54 to 56 atoms): 16 to 45 s each on 16 vCPUs (AMD EPYC, Intel Xeon).", "searches for saddles and their ends with a learned potential, and not DFT (56 atoms): 21 s on one shared H100.", "rev-vdW-DF2 force constants of an adsorbate by finite differences in our DFT code (56 atoms): 115 s on 16 vCPUs (AMD EPYC)."]}